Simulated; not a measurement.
{"formula": "Sc2IrCuIn4", "space_group": "Amm2", "property": "orbital make-up of the electronic states", "method": {"name": "r²SCAN, with Löwdin's projections of the states", "program": "our DFT code", "known_error": "In our tests on 61 crystals, our DFT code and VASP agreed within 0.05 eV on a centre and 1 point on a share nine times in ten, but another choice of orbitals often changes a share by 10 to 60% of itself, and typically moves a centre by 0.1 eV, or by 0.3 for an early metal's d and 0.7 for a metal's p."}, "notes": ["Our DFT code projects the states on free atoms' orbitals, made orthogonal by Löwdin's method, and our own script averages over energy, so counts and shares are approximate.", "A shell's centre is the mean energy of the middle 80% of its filled states, over all its element's atoms, and its marks are the means around their 10% and 90% points. Its count includes its share of the bonds, so a formally empty shell has one too.", "Energies are from the Fermi level, and states are counted down to −12 eV, or −17 for Sc 3d, In 5s and In 5p. A shell may have gaps between its marks, so its centre is a mean and needn't be a level. Weight in a distant band can pull a mark far out, and the centre too.", "Densities of states are of both spins, and are converged to about 5%, except beside narrow peaks and in dips. Those at the Fermi level are averaged over about 0.1 eV, so beside a steep edge they take in its tail.", "The rest of the states lies in shells that aren't named, such as most elements' outer s, or in no orbital, as between the atoms. Most metals' empty p shells aren't projected on, so their neighbours' counts and shares take in part of that weight.", "The d shell of Sc is wide enough to take in part of the neighbours' states, so its weight in the filled states and at the Fermi level can be too high.", "These states are calculated without spin–orbit coupling, which would split In 5p and Ir 5d."], "values": {"filled_shells": {"Sc 3d": {"electrons_per_atom": 1.8, "centre_eV": -1.8, "lower_mark_eV": -5.3, "upper_mark_eV": -0.2}, "Ir 5d": {"electrons_per_atom": 8.2, "centre_eV": -2.57, "lower_mark_eV": -4.2, "upper_mark_eV": -1.2}, "Cu 3d": {"electrons_per_atom": 9.7, "centre_eV": -3.51, "lower_mark_eV": -4.1, "upper_mark_eV": -2.8}, "In 5s": {"electrons_per_atom": 1.1, "centre_eV": -6.22, "lower_mark_eV": -8.9, "upper_mark_eV": -2.0}, "In 5p": {"electrons_per_atom": 2.4, "centre_eV": -3.22, "lower_mark_eV": -7.2, "upper_mark_eV": -0.6}}, "states_at_the_fermi_level_per_eV_per_atom": 0.39, "mean_states_per_eV_per_atom_in_ranges_from_the_fermi_level": {"−1.5 to 0 eV": 0.54, "−0.3 to 0 eV": 0.47, "0 to 0.3 eV": 0.37, "0 to 1.5 eV": 0.62}, "shares_at_the_fermi_level_percent": {"Sc 3d": 46, "In 5p": 31, "Ir 5d": 10, "In 5s": 3, "Cu 3d": 2, "the rest": 8}, "states_at_the_fermi_level_per_eV_per_atom_of_its_element": {"Sc 3d": 0.72, "Ir 5d": 0.3, "Cu 3d": 0.063, "In 5s": 0.026, "In 5p": 0.25}}, "structure": {"cell": {"a": 7.471, "b": 4.215, "c": 10.148}, "sites": [["Sc", "2a", 0, 0, 0], ["Sc", "2b", 0.5, 0, 0.1475], ["Ir", "2a", 0, 0, 0.2947], ["Cu", "2b", 0.5, 0, 0.8615], ["In", "4c", 0.2054, 0, 0.7133], ["In", "4c", 0.3043, 0, 0.439]], "relaxed_in": "r²SCAN", "starting_structure": "a calculated one from the Open Quantum Materials Database"}, "ground_state": {"method": "r²SCAN", "program": "our DFT code", "energy_above_hull_meV_per_atom": 51, "magnetic_order": "none"}, "notes_on_the_results": {"notes": ["Within 1.5 eV of the Fermi level the density of states, per eV and atom and averaged over about 0.1 eV, is highest (1.17) at +1.35 eV. Within 1.5 eV of the Fermi level it is lowest (0.36) at +0.15 eV."]}, "run_times": {"this_property": ["Our DFT code, r²SCAN single point with density of states (8 atoms, 405 k-points, 2,601-point k-mesh for the density of states): 90 s on 16 vCPUs (Intel Xeon)."]}}